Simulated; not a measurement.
{"formula": "La3Pt8Ag", "space_group": "R3m", "property": "optical response and colour of a metal", "method": {"name": "r²SCAN", "program": "dft", "known_error": "In our tests on 21 metals, its reflectance near 633 nm missed the measured one by 4 percentage points in the median, but by 19 to 28 in copper, TiN and AuAl₂, and in an earlier test by 38 in VN."}, "notes": ["The spectrum is that of independent particles, without local fields or spin–orbit coupling. The free electrons' damping isn't calculated, but taken as 0.1 eV. The transitions between bands are smeared by 0.1 eV, and their lifetimes, which would smooth peaks and dips, are left out.", "A reflectance is a flat surface's at normal incidence, and the colour is that of its mirror reflection in daylight. They and ε are means over polarisations. The film is free-standing and has that mean ε, and the sunlight is AM1.5G. The sphere is far smaller than the wavelength, and a value for a range is a mean over photon energy.", "r²SCAN misplaces the f levels of La, so the transitions from or to them are unreliable.", "The lowest plasmon is taken as the first energy at which ε₁ rises through zero with an ε₂ under 2, or under 5 if that zero is sharp."], "values": {"unscreened_plasma_energy_of_free_electrons_eV": 3.45, "least_unscreened_plasma_energy_over_polarisations_eV": 3.38, "polarisation_of_plasmon_and_onset": "none, as they are those of the mean ε", "lowest_plasmon_eV": null, "interband_onset_eV": null, "reflectance_percent": {"450 nm": 52, "550 nm": 52, "633 nm": 53, "650 nm": 54}, "permittivity_at_633_nm": {"ε1": 0.98, "ε2": 21}, "interband_ε2": {"0.5 eV": 55, "0.75 eV": 39, "1 eV": 35, "1.25 eV": 32, "1.5 eV": 32, "2 eV": 20, "3 eV": 15, "5 eV": 9.0}, "colour_CIELAB": {"L*": 78, "a*": 0, "b*": 0, "C*": 0}, "sunlight_absorbed_by_an_opaque_piece_percent": 43, "daylight_through_a_10_nm_film_percent": 22, "width_of_hyperbolic_range_eV": 0.0, "absorption_of_a_small_sphere_in_water_um2_per_um3": {"400 to 700 nm": 14, "700 to 1350 nm": 4.6}, "mean_interband_ε2_from_800_to_2500_nm": 37}, "structure": {"cell": {"a": 5.466, "c": 26.9}, "sites": [["La", "3a", 0, 0, 0], ["La", "3a", 0, 0, 0.1296], ["La", "3a", 0, 0, 0.5167], ["Pt", "3a", 0, 0, 0.3187], ["Pt", "3a", 0, 0, 0.8192], ["Pt", "9b", 0.1671, 0.8329, 0.4023], ["Pt", "9b", 0.1679, 0.8321, 0.9026], ["Ag", "3a", 0, 0, 0.6371]], "relaxed_in": "r²SCAN", "starting_structure": "a calculated one from the Alexandria database"}, "ground_state": {"method": "r²SCAN", "program": "dft", "energy_above_hull_meV_per_atom": 0, "magnetic_order": "none"}, "notes_on_the_results": {"notes": ["The free electrons' plasma energy is 3.45 eV (3.5 across c and 3.4 along c). The mean ε₁ first rises through zero at 0.81 eV, but with an ε₂ of 39 that is too damped to count as a plasmon. The mean ε has no plasmon up to 24 eV.", "The mean ε₂ of the transitions between bands is already over 1 at 0.3 eV, the lowest energy that is looked at, so no onset is given.", "The absorption of a small sphere of it in water has no strong, clear peak between 0.5 and 5 eV, but rises to 55 μm² per μm³ by 5 eV. The sphere's plasmon needs ε₁ near −3.5 and a small ε₂.", "From 2.46 eV to 2.58 eV, ε₁ is negative for one polarisation and positive for another, and that is the widest of several such stretches. But to count as hyperbolic it has to be larger in size than ε₂ in both, and no such range is 0.05 eV wide. Within that stretch it comes nearest at 2.48 eV, where ε is 0.23 + 19i across c and −0.30 + 20i along c."]}, "run_times": {"this_property": ["r²SCAN single point with independent-particle optics (12 atoms, 256 k-points, 243 bands, k·p interpolation between the k-points): 4.4 min on 4 vCPUs (AMD EPYC)."]}}